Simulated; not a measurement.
{"formula": "In4Se3", "space_group": "Pnnm", "property": "relaxed structure and ground state", "method": {"name": "r²SCAN+D3", "program": "dft", "in_general": "The crystal is relaxed with density functional theory in a plane-wave PAW code, using r²SCAN+D3, with spin. That is r²SCAN, a meta-GGA functional, with the D3(BJ) correction for dispersion forces. DFT starts from a learned potential's guess (PET-MAD or PET-OMat) where that lies near the starting structure, and from the starting structure too where the guess goes far. A few collinear magnetic orders are tried wherever a moment survives, and the relaxation keeps the starting symmetry unless such an order lowers it. All this is at 0 K, for perfectly ordered crystals, without zero-point energy, spin–orbit coupling or a Hubbard U. D3 adds an attraction between pairs of atoms, whose strength goes by their elements and their numbers of neighbours. It is used with Becke–Johnson damping and without its three-body term. D4 has one, but its pair terms differ too, since they depend on charges and have other fitted numbers. In the binding between layers, chains or molecules, that difference outweighed the triples in about half of 38 crystals that we compared. For some elements the pairs' strength can change abruptly with the number of neighbours, which put steps of up to 75 meV per atom in the energies of their measured crystals as we scaled the cells. Such steps turned up with Cr, Mn, Fe, Co, Ni, Ge, Mo, Tc, Ru, Pd, In, Sn, W, Re, Tl and Pb, though seldom with some of them."}, "notes": ["The dispersion term of r²SCAN+D3 can change abruptly with an atom's number of neighbours. As we scaled measured crystals' cells, this put steps of up to 5 meV per atom in the energies of some with In. We didn't check this crystal or its elements' references for such a step. One could make its cell and energy wrong."], "structure": {"cell": {"a": 12.374, "b": 15.327, "c": 4.099}, "sites": [["In", "4g", 0.0254, 0.1869, 0], ["In", "4g", 0.1052, 0.4255, 0], ["In", "4g", 0.1434, 0.0332, 0], ["In", "4g", 0.1606, 0.71, 0], ["Se", "4g", 0.3433, 0.425, 0], ["Se", "4g", 0.3482, 0.0961, 0], ["Se", "4g", 0.3608, 0.7705, 0]], "relaxed_in": "r²SCAN+D3", "starting_structure": "a calculated one from the Materials Project", "before_relaxation": {"space_group": "Pnnm", "cell": {"a": 12.485, "b": 15.579, "c": 4.115}, "sites": [["In", "4g", 0.0263, 0.188, 0], ["In", "4g", 0.1069, 0.4247, 0], ["In", "4g", 0.1439, 0.0361, 0], ["In", "4g", 0.1603, 0.7108, 0], ["Se", "4g", 0.343, 0.4293, 0], ["Se", "4g", 0.3472, 0.0988, 0], ["Se", "4g", 0.3599, 0.7705, 0]]}}, "values": {"volume_Å3_per_atom": 27.77, "density_g_per_cm3": 5.95, "formation_energy_eV_per_atom": -0.559, "band_gap_eV": 0.44, "least_direct_gap_eV": 0.45, "magnetic_order": "none"}, "notes_on_the_results": {"notes": ["Relaxed In₄Se₃: space group Pnnm, 28 atoms in the primitive cell, 27.77 Å³ per atom, 5.95 g/cm³", "Neighbours: In1 has 2 In at 2.77 and 2.79 Å and 4 Se (2 at 2.80 and 2 at 3.50 Å) [InSe₄, flat, with angles of 72, 94, 97 and 168°]. In2 has 5 Se (1 at 2.95, 2 at 3.17 and 2 at 3.37 Å) and 1 In at 3.46 Å [2 more Se at 3.80 Å]. In3 and In4 have 3 Se at 2.64 to 2.71 Å and 1 In at 2.77 to 2.79 Å [InSe₃, with angles of 99, 102 and 105°]. Se1 has 5 In (2 at 2.64, 1 at 2.95 and 2 at 3.50 Å). Se2 has 5 In (2 at 2.69, 1 at 2.71 and 2 at 3.37 Å). Se3 has 5 In (1 at 2.64, 2 at 2.80 and 2 at 3.17 Å).", "Formation energy: −0.559 eV per atom, from fcc In (space group Fm-3m, not its usual form) and trigonal Se (space group P3_121).", "Magnetism: no moments survive from a start with parallel spins.", "Band gap (r²SCAN+D3): 0.44 eV, indirect, from Γ to a point near k = (0, 0.07, 0). At their nearest, the two edges' k-points lie 0.03 Å⁻¹ apart. The least direct gap is 0.45 eV, at a point near k = (0, 0.04, 0). Here k is in the reciprocal axes of the conventional cell."]}, "run_times": {"this_calculation": ["r²SCAN+D3 single point (28 atoms, 12 k-points, spin-polarised): 40 s on 4 vCPUs (AMD EPYC).", "r²SCAN+D3 relaxation, 2 runs (28 atoms): 16 s (60 k-points, 2 steps) and 43 s (24 k-points, 10 steps) on 16 vCPUs (AMD EPYC).", "r²SCAN+D3 single point with band energies, 5 runs (28 atoms, 32 k-points): from 13 s (bands at 4 k-points) to 52 s (bands at 70 k-points) on 16 vCPUs (AMD EPYC), summing to 2.0 min.", "s-dftd3, D3 dispersion energies at several volumes (28 atoms): 1 s on 4 vCPUs (AMD EPYC).", "Together these used 51 vCPU-minutes."]}}